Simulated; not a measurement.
{"property": "adsorption energy", "adsorbate": "EtSH", "adsorbate_name": "ethanethiol", "adsorbate_formula": "C2H6S", "surface": "bare NiO(100)", "series": ["Adsorption of EtSH on bare oxides, changing the oxide"], "definition": "The energy of the slab with one adsorbate, less those of the relaxed clean slab and the free adsorbate, so that a negative one means binding. It has no zero-point, thermal or spin–orbit term.", "method": "Plane-wave PAW DFT, with a dipole correction and Gaussian smearing of 0.01 eV, extrapolated to none. r²SCAN+rVV10 relaxed the slabs at a cutoff of 570 eV with the Γ point. rev-vdW-DF2, RPBE-D3 and HSE06-D3 are self-consistent single points on those structures, at 510 eV. D3 is the dftd3 library's, with zero damping for RPBE and Becke–Johnson damping for HSE06. The free adsorbate is in a box, at Γ, relaxed from a conformer that the learned potential OrbMol chose. The DFT code's cutoffs are the middle of a smooth edge, and its single points have its search for lower electronic states. Its runs with the adsorbate are spin-polarised, with a free moment.", "slab": "The slab was cut from the bulk crystal, with 3 planes, of which the lowest is held. Its (111) planes of Ni have opposed moments, and the lattice is cubic, at that state's relaxed volume. Its back is bare and relaxed. Its cell has 48 Ni and 48 O, and one adsorbate on one side, which is 0.73 per nm².", "search": "The learned potential PET-MAD with D3, the learned potential PET-OMat with D3 and another learned potential proposed poses from 320 starts and 96 further moves. DFT took a few steps in 10 trials, and went on to relax 4. The search was for the whole molecule, and didn't look for its reactions, whose products may lie much lower. Starts were put in contact, so a barrier may lie between the gas and a structure here.", "known_errors": "Against 25 measured energies of small molecules on bare MgO, TiO₂ and ZnO, r²SCAN+rVV10 passed our check. It missed them by 0.12 eV on average (20% of their mean), always binding too strongly, and changes between like cases by 0.08 eV (23%). The other methods' errors in the energies were 9% in rev-vdW-DF2, 17% in RPBE-D3, 24% in HSE06-D3 and 19% in ωB97M-V. None of those adsorbates had S, so this case counts as unchecked. In 76 adsorptions of molecules on silicon and, less often, its oxide and nitride, mostly weak ones, the mean differences from our values corrected to CCSD(T) were 8% (0.05 eV) for r²SCAN+rVV10, 10% for rev-vdW-DF2, 12% for ωB97M-V, 15% for RPBE-D3 and 17% for HSE06-D3. In 70 random cases, two searches that were at least as thorough as this one differed by over 0.05 eV in five (by up to 1.2 eV, or about 50%), and in a sixth only one of them found a minimum with the molecule whole. So a lower structure is missed in a few per cent or more. In 25 cases, 1.3 to 2 times the area moved the energy by 0.02 eV on average (1%), and 0.19 at most. In 27 cases on nine crystalline faces, a slab half as thick again moved it by 0.01 eV on average (1%) and 0.08 at most, but on rutile TiO₂(110) the thickness moved it by up to 0.3 eV (12%).", "notes": ["No Hubbard U is applied to Ni."], "adsorption_energy_eV": {"r²SCAN+rVV10": -1.01, "rev-vdW-DF2": -0.97, "RPBE-D3": -0.96, "HSE06-D3": -0.91}, "agreement": "The 4 functionals agree on the sign. They span 0.10 eV, or 10% of r²SCAN+rVV10's value.", "log10_of_the_desorption_rate_per_s": {"about": "Only an estimate, which takes the binding energy for the barrier. Its prefactor of 1e16 per second is assumed, and could be off by two or three powers of ten. Each 0.1 eV of error in the energy is about another, and r²SCAN+rVV10 mostly binds too strongly, so the true rate is probably higher, and may lie outside the range. A reaction may come first.", "150 °C": {"r²SCAN+rVV10": 4, "range_over_the_functionals": [4, 5]}, "300 °C": {"r²SCAN+rVV10": 7, "range_over_the_functionals": [7, 8]}}, "in_r²SCAN+rVV10": {"geometry": {"about": "A bond here is a distance within 0.4 Å of the sum of two covalent radii, or 0.3 Å with H.", "binding": "Its S is bonded to 1 Ni of the surface.", "bonds_to_the_surface": {"adsorbate S (which had bonds to 1 C and 1 H) to surface Ni (which had bonds to 5 O)": {"ang": [2.37], "bond_index_ICOBI": [0.31]}}, "height_of_its_lowest_S_over_the_outermost_Ni_and_O_ang": 2.49, "angles_free_and_adsorbed_deg": {"at its bonded S": [[96.6], [97.4]]}, "largest_move_in_the_slab_but_for_H_ang": {"Ni": 0.13}, "shortest_distance_to_its_periodic_images_ang": 7.31}, "parts_of_the_energy_eV": {"straining_the_slab": 0.1, "straining_the_adsorbate": 0.03, "joining_the_two_in_those_shapes": -1.14}, "rVV10's_term_within_the_whole_eV": -0.33, "bader_charges_e": {"net_on_the_adsorbate's_atoms": 0.1, "at_its_closest_bonds_before_and_after": {"adsorbate S (which had bonds to 1 C and 1 H)": [0.0, 0.02], "surface Ni (which had bonds to 5 O)": [1.25, 1.21]}}, "dipole_of_the_free_adsorbate_debye": 1.72, "shift_of_the_vacuum_level_on_adsorption_eV": -0.48, "moments_muB": {"free_adsorbate": 0.0, "clean_slab": 0.0, "slab_with_the_adsorbate": 0.0, "of_which_on_the_adsorbate_by_hirshfeld": 0.08, "sum_of_the_slab's_atoms'_sizes_clean_and_covered": [77.9, 77.9]}, "other_relaxed_structures": [{"binding": "Its S is bonded to 1 Ni of the surface.", "closest_bonds": ["adsorbate S (which had bonds to 1 C and 1 H) to surface Ni (which had bonds to 5 O), 2.37 Å"], "energy_from_the_same_zero_eV": -0.98}], "structure": {"about": "In Å, from the slab's nearest atom, with z along the outward normal.", "cell_ang": [[11.737, 0.0, 0.0], [0.0, 11.737, 0.0], [0.0, 0.0, 25.0]], "adsorbate": ["C 0.06 0.34 3.12", "C -0.86 1.54 3.08", "S 0.09 3.00 2.51", "H -0.52 -0.56 3.35", "H 0.57 0.18 2.16", "H 0.84 0.45 3.88", "H -1.68 1.39 2.38", "H -1.26 1.77 4.07", "H -0.90 3.91 2.64"], "nearest_atoms_of_the_slab": ["Ni 0.00 0.00 0.00", "Ni 0.01 2.93 0.14", "O -1.48 1.45 0.01", "O 1.50 1.45 0.01", "O -1.48 4.43 0.02", "O 1.48 -1.47 0.03", "Ni -2.94 0.00 0.00", "Ni -2.93 2.94 -0.01", "O 1.49 4.43 0.02", "Ni 2.94 0.00 0.00", "O -1.46 -1.47 0.03", "Ni 0.00 5.88 0.00", "O -4.39 1.47 0.03", "Ni 2.94 2.94 0.00", "Ni 0.00 -2.93 0.01", "Ni -2.94 5.88 0.00"]}}, "orbital_levels_from_the_vacuum_eV": {"about": "A thin slab's edges differ from a thick crystal's, and may be those of either face. An empty level within 1.2 eV of the vacuum is left out.", "r²SCAN+rVV10": {"clean_slab_over_the_whole_zone": {"highest_filled": -4.78, "lowest_empty": -2.9}, "free_adsorbate": {"highest_filled": -5.78}, "with_the_adsorbate_on_the_mesh": {"highest_filled": -4.29, "lowest_empty": -2.44, "shares_of_those_on_the_adsorbate": [0.0, 0.02]}}, "HSE06": {"clean_slab_over_the_whole_zone": {"highest_filled": -5.59, "lowest_empty": -2.0}, "free_adsorbate": {"highest_filled": -6.4}, "with_the_adsorbate_on_the_mesh": {"highest_filled": -5.14, "lowest_empty": -1.6, "shares_of_those_on_the_adsorbate": [0.0, 0.1]}}}, "runs_below": "They are those on the slab with its adsorbate, and any that ran out of memory. The references' had like inputs, and are left out with their warnings. The first steps were stopped after six on purpose, which the DFT code can call a failure.", "run_times": ["relaxations with a learned potential, and not DFT (105 atoms): 34 s on one shared H100.", "search for poses with the learned potential PET-MAD-S 1.6.0 and D3 (105 atoms): 1,140 s on 16 vCPUs (AMD EPYC).", "search for poses with the learned potential PET-OMat-S 1.0.0 and D3 (105 atoms): 744 s on 16 vCPUs (AMD EPYC).", "r²SCAN+rVV10 first steps from several poses in the DFT code, 3 runs (105 atoms): 702 to 948 s each on 8 vCPUs (AMD EPYC, Intel Xeon).", "r²SCAN+rVV10 relaxation, 4 runs (105 atoms): 154 to 837 s each on 8 vCPUs (Intel Xeon).", "r²SCAN+rVV10 single point, 2 runs (105 atoms): 254 to 1,357 s each on 8 vCPUs (AMD EPYC, Intel Xeon).", "rev-vdW-DF2 and RPBE single points (105 atoms): 340 s on 8 vCPUs (Intel Xeon).", "run in the DFT code that needed more memory: 1,705 s on 8 vCPUs (Intel Xeon).", "HSE06 single point (105 atoms): 883 s on 16 vCPUs (AMD EPYC)."]}